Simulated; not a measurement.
{"formula": "Ca4RuO6", "space_group": "R-3c", "property": "pair of antisites", "of": {"defect": "Ca and Ru on each other's sites", "charge": 0}, "method": {"name": "r²SCAN supercell, relaxed in a fixed cell", "program": "dft", "known_error": "It wasn't checked against measurement; in our tests larger cells changed it by up to 0.52 eV, and may change it by more where the two atoms aren't neighbours or leave their sites."}, "notes": ["Two nearby atoms of unlike elements, from among Ca and Ru, were exchanged in an antiferromagnetic supercell of 88 atoms that repeats every 11.0 Å, and all atoms were relaxed in the fixed cell.", "Only the neutral defect was calculated, though in a crystal with a gap a charged one may cost less.", "An element's sites are numbered in the order in which the structure lists them.", "The remaining notes are on the crystal's structure and ground state.", "r²SCAN can choose the wrong magnetic order, or give one to a crystal that really has none."], "caution": "The crystal's structure or ground state is in some doubt; see the notes after the results.", "values": {"energy_to_exchange_two_nearby_atoms_eV": 3.27}, "structure": {"cell": {"a": 9.36, "c": 11.047}, "sites": [["Ca", "6a", 0, 0, 0.25], ["Ca", "18e", 0.359, 0, 0.25], ["Ru", "6b", 0, 0, 0], ["O", "36f", 0.0331, 0.1914, 0.397]], "relaxed_in": "r²SCAN", "starting_structure": "a calculated one from the Alexandria database"}, "ground_state": {"method": "r²SCAN", "program": "dft", "energy_above_hull_meV_per_atom": 15, "magnetic_order": "antiferromagnetic"}, "notes_on_the_results": {"notes": ["The cheapest pair is Ca1–Ru (2.76 Å), whose exchange takes 3.27 eV.", "The mean distance to the atoms that were nearest to each site goes from 2.32 to 1.99 Å with Ru on Ca1's site (6 O) and from 2.01 to 2.26 Å with Ca on Ru's site (6 O). The distances that shorten by 0.4 Å or more, to under 3.6 Å, are 3 Ca–O from 4.12 to 3.18 Å, 3 O–O from 3.29 to 2.69 Å, 3 O–O from 4.14 to 3.13 Å and 3 O–O from 4.16 to 3.36 Å. In all, 3 O move by 1.0 Å.", "The exchanged atoms' moments: Ru +1.1 μB, against −1.1 on its own site. Each is counted in a sphere whose size follows the atom's shortest bond, so part of a change can come from that. It has a net moment of 2.00 μB. The crystal's gap in r²SCAN is 0.52 eV, and the swap leaves 2.0 empty states in it, about 0.3 eV above the valence band.", "One Ca lies 6.4 Å away, about as far as the supercell reaches, yet its bond to one O, which is 4.7 Å from the defect, goes from 2.77 to 2.65 Å. So the distortion may be that of the defect and its copies together, and a lone one's may differ. A learned potential (PET-OMat) gave DFT its first guess, and found no other low minimum by pushing the atoms around this pair, leaving aside any in which it goes back. A further pair was relaxed only with that potential, which puts Ca2–Ru (3.14 Å) higher, though it can misrank them.", "The remaining notes are on the crystal's structure and ground state.", "Without a U, the gap in r²SCAN of a compound with moments on an open d shell can be several times too narrow.", "The ground state leaves out spin–orbit coupling, which is strong on Ru, and can change or remove the moments, and with them the order and any gap."]}, "run_times": {"this_property": ["The learned potential PET-OMat, relaxations of a supercell with an antisite pair (88 atoms, 2 defect positions): 64 s on 16 vCPUs (AMD EPYC).", "r²SCAN relaxation in a fixed cell, 3 runs (88 atoms, 2×2×2 k-mesh, spin-polarised): from 45 s (2 steps) to 99 s (5 steps) on 16 vCPUs (AMD EPYC), summing to 3.7 min.", "r²SCAN single point, 3 runs (spin-polarised): from 11 s (22 atoms, 128 k-points) to 2.1 min (88 atoms, 32 k-points) on 16 vCPUs (AMD EPYC), summing to 2.9 min.", "r²SCAN single point (22 atoms, 32 k-points, spin-polarised): 13 s on 4 vCPUs (Intel Xeon 6975P-C).", "Together these used 2.0 vCPU-hours.", "Its runs, timed or not, include those on the perfect crystal."]}}